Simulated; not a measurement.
{"formula": "TlCu5V3O13", "space_group": "P-1", "property": "magnetic ordering temperature, exchange couplings and magnons", "method": {"name": "r²SCAN+U (U = 3 eV on Cu and 1 eV on V) fit to collinear orders' energies, with a classical Monte Carlo", "program": "The DFT code and UppASD 6.0.2", "known_error": "Our tests had too few crystals with such spins to give its error."}, "notes": ["These values belong to the calculated collinear order, which may well not be the real one, and another order would have others.", "The couplings are from the energies of collinear orders, with the relaxed crystal held. 149 runs were made, in cells of up to 88 atoms. The k-meshes have 12 to 24 points.", "Without a U, this fit gave KCuF₃ five times its measured temperature, so with spins on Cu its temperatures may be far too high.", "The model leaves out anisotropy, which can hold a collinear order against a small gain.", "The Curie–Weiss temperature is much rougher than an ordering temperature, and can have the wrong sign where couplings compete.", "A coupling's neighbours are the number of such pairs that an atom of its first site has, on average.", "With the same couplings, quantum spins S would have mean-field and Curie–Weiss temperatures (S + 1)/S times as large as these classical ones.", "With a U the couplings and magnons may still be too strong. Classical spins order too low, which can hide that in the temperature.", "An element's sites are numbered as they come in the structure.", "The values leave out spin–orbit coupling.", "The remaining notes are on the crystal's structure and ground state.", "In our tests on ten oxides and oxychlorides of divalent Cu, the gap in r²SCAN with a U missed measured ones by 0.4 eV on average, and was from 1.0 too narrow to 0.4 too wide.", "r²SCAN+U can choose the wrong magnetic order, or give one to a crystal that really has none.", "Where Cu is beyond divalent, the gap and the moments can be false: r²SCAN with a U gave both to LaCuO₃, whose films are paramagnetic metals (Wang et al., arXiv:2504.07369, 2025)."], "caution": "Some of these results are doubtful; see the notes after them.", "structure": {"cell": {"a": 6.095, "b": 8.252, "c": 10.757, "alpha": 97.68, "beta": 92.21, "gamma": 90.33}, "sites": [["Tl", "2i", 0.2483, 0.019, 0.4053], ["Cu", "2i", 0.0006, 0.6033, 0.7723], ["Cu", "2i", 0.2345, 0.1109, 0.1086], ["Cu", "2i", 0.2564, 0.3087, 0.6474], ["Cu", "2i", 0.268, 0.3562, 0.9398], ["Cu", "2i", 0.4936, 0.3945, 0.2324], ["V", "2i", 0.242, 0.62, 0.4936], ["V", "2i", 0.256, 0.6831, 0.1185], ["V", "2i", 0.2565, 0.9742, 0.7901], ["O", "2i", 0.0086, 0.7248, 0.4667], ["O", "2i", 0.0192, 0.6274, 0.1864], ["O", "2i", 0.0285, 0.8468, 0.7811], ["O", "2i", 0.241, 0.3441, 0.1187], ["O", "2i", 0.2416, 0.8826, 0.1129], ["O", "2i", 0.2465, 0.549, 0.6558], ["O", "2i", 0.2559, 0.4602, 0.3817], ["O", "2i", 0.2515, 0.0794, 0.6658], ["O", "2i", 0.2669, 0.5912, 0.9658], ["O", "2i", 0.2673, 0.1166, 0.9238], ["O", "2i", 0.4567, 0.7418, 0.4792], ["O", "2i", 0.4781, 0.847, 0.7804], ["O", "2i", 0.4937, 0.365, 0.8002]], "relaxed_in": "r²SCAN+U (U = 3 eV on Cu and 1 eV on V)", "starting_structure": "a measured one from the Crystallography Open Database"}, "values": {"neel_temperature_K": null, "mean_field_temperature_K": null, "curie_weiss_temperature_K": -26, "model_keeps_the_order": false, "magnon_bandwidth_meV": null, "mean_spins_with_what_they_induce_μB": {"Cu1": 1.0, "Cu2": 1.0, "Cu3": 1.0, "Cu4": 1.0, "Cu5": 1.0}, "chief_couplings": [{"pair": "Cu2–Cu4", "distance_Å": 2.91, "neighbours": 1, "spins": "opposed", "J_meV": 2.7}, {"pair": "Cu2–Cu4", "distance_Å": 4.9, "neighbours": 1, "spins": "parallel", "J_meV": 0.13}, {"pair": "Cu2–Cu4", "distance_Å": 6.26, "neighbours": 1, "spins": "opposed", "J_meV": -0.3}, {"pair": "Cu1–Cu2", "distance_Å": 2.94, "neighbours": 1, "spins": "parallel", "J_meV": 2.6}, {"pair": "Cu1–Cu2", "distance_Å": 6.36, "neighbours": 1, "spins": "parallel", "J_meV": -0.22}, {"pair": "Cu2–Cu5", "distance_Å": 2.95, "neighbours": 1, "spins": "parallel", "J_meV": 3.3}, {"pair": "Cu2–Cu5", "distance_Å": 5.23, "neighbours": 1, "spins": "parallel", "J_meV": -0.17}, {"pair": "Cu3–Cu5", "distance_Å": 2.99, "neighbours": 1, "spins": "opposed", "J_meV": 2.0}, {"pair": "Cu3–Cu5", "distance_Å": 6.3, "neighbours": 1, "spins": "opposed", "J_meV": -0.2}, {"pair": "Cu1–Cu5", "distance_Å": 3.01, "neighbours": 1, "spins": "parallel", "J_meV": -1.4}, {"pair": "Cu1–Cu5", "distance_Å": 3.09, "neighbours": 1, "spins": "parallel", "J_meV": -2.7}, {"pair": "Cu1–Cu5", "distance_Å": 6.36, "neighbours": 1, "spins": "opposed", "J_meV": -0.18}, {"pair": "Cu1–Cu3", "distance_Å": 3.08, "neighbours": 1, "spins": "opposed", "J_meV": 1.5}, {"pair": "Cu1–Cu3", "distance_Å": 4.87, "neighbours": 1, "spins": "parallel", "J_meV": 0.19}, {"pair": "Cu1–Cu3", "distance_Å": 5.18, "neighbours": 1, "spins": "opposed", "J_meV": -0.19}, {"pair": "Cu3–Cu4", "distance_Å": 3.11, "neighbours": 1, "spins": "opposed", "J_meV": -3.2}, {"pair": "Cu1–Cu4", "distance_Å": 3.29, "neighbours": 1, "spins": "parallel", "J_meV": 0.47}, {"pair": "Cu1–Cu4", "distance_Å": 3.54, "neighbours": 1, "spins": "opposed", "J_meV": -9.4}, {"pair": "Cu1–Cu4", "distance_Å": 5.37, "neighbours": 1, "spins": "parallel", "J_meV": 0.17}, {"pair": "Cu4–Cu5", "distance_Å": 3.31, "neighbours": 1, "spins": "parallel", "J_meV": 0.9}, {"pair": "Cu4–Cu5", "distance_Å": 3.36, "neighbours": 1, "spins": "opposed", "J_meV": -6.8}, {"pair": "Cu4–Cu5", "distance_Å": 5.45, "neighbours": 1, "spins": "parallel", "J_meV": 0.12}, {"pair": "Cu4–Cu4", "distance_Å": 3.76, "neighbours": 1, "spins": "opposed", "J_meV": -1.8}, {"pair": "Cu4–Cu4", "distance_Å": 4.19, "neighbours": 1, "spins": "opposed", "J_meV": -0.5}, {"pair": "Cu2–Cu2", "distance_Å": 3.91, "neighbours": 1, "spins": "opposed", "J_meV": -2.3}, {"pair": "Cu2–Cu2", "distance_Å": 4.34, "neighbours": 1, "spins": "opposed", "J_meV": -0.7}, {"pair": "Cu2–Cu3", "distance_Å": 5.43, "neighbours": 1, "spins": "parallel", "J_meV": -0.9}, {"pair": "Cu2–Cu3", "distance_Å": 5.54, "neighbours": 1, "spins": "opposed", "J_meV": -0.22}, {"pair": "Cu2–Cu3", "distance_Å": 5.94, "neighbours": 1, "spins": "opposed", "J_meV": -1.2}, {"pair": "Cu2–Cu3", "distance_Å": 6.02, "neighbours": 1, "spins": "opposed", "J_meV": -0.41}, {"pair": "Cu3–Cu3", "distance_Å": 5.67, "neighbours": 1, "spins": "opposed", "J_meV": -0.34}, {"pair": "Cu3–Cu3", "distance_Å": 6.1, "neighbours": 2, "spins": "parallel", "J_meV": -0.34}]}, "ground_state": {"method": "r²SCAN+U", "program": "dft", "energy_above_hull_meV_per_atom": 3, "magnetic_order": "antiferromagnetic", "kind_of_order_is_decided_in_this_method": false}, "notes_on_the_results": {"notes": ["They are fitted to E = −Σ J e·e over pairs of unit vectors, so a positive J favours parallel spins. There are 77 couplings, out to 7.3 Å, which take in those of longer bonds. Of the couplings, 45 are too small to tell from none, and taken as none. The fit has no separate term for 2 bonds within that reach, the shortest at 6.89 Å, so their couplings are either missing or taken in by others. The fit misses the energies by 0.12 meV per spin, where those energies span 13 meV per spin. One of the orders lies 1.2 meV per spin below the calculated order.", "All of one atom's couplings add up to: Cu1 +7.28, Cu2 +7.23, Cu3 +0.94, Cu4 +21.1, Cu5 +5.22 meV. In such a sum each counts as positive where it favours this order. In the model, parallel spins lie 7.5 meV per spin above this order, with the structure held.", "Cooled in UppASD, the model ends in a spiral or canted state, 1.1 meV per spin below this order. That gain is 21.0% of the cooled state's energy. In that state the Cu1–Cu3 pairs at 3.08 Å that are opposed in this order have a mean cosine of +0.96, and the Cu1–Cu5 pairs at 3.09 Å that are parallel in this order have a mean cosine of −0.96.", "In a classical Monte Carlo (UppASD) the cooled state orders at 9.5 K, against 53 K in mean field. Since that state isn't the collinear order that was calculated, neither of its temperatures is given as a value. Many other orders have almost the same energy, and the order in which the simulated sample began may only be frozen in, so the Monte Carlo's figure is an upper bound.", "The remaining notes are on the crystal's structure and ground state.", "The magnetic order is undecided, since the lowest states are too close to rank with confidence.", "The gap depends on the order: in r²SCAN+U and on the same k-points, another state, with a net moment of 1.0 μB per formula unit, has a gap that is 0.09 eV narrower."]}, "run_times": {"this_property": ["r²SCAN+U single point, 149 runs (spin-polarised): from 19 s (44 atoms, 24 k-points) to 4.3 min (88 atoms, 12 k-points) on 16 vCPUs, summing to 2.7 h.", "UppASD, classical Heisenberg Monte Carlo temperature scan with the model's ground state (10 spins and 59 couplings per cell, supercells of some thousands of spins): 38 s on 16 vCPUs (AMD EPYC).", "Together these used 43 vCPU-hours."]}}